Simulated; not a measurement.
{"what": "Modifying a surface, as before an etch: added Cl, on bare tetragonal W₂N(001), of the β-Mo₂N type", "coverage": "24 Cl atoms in the cell, which is 16.4 per nm², or 3 for each (1×1) cell of the unreconstructed face", "series": "The coverage changes, through 1, 4, 8, 12, 16 and 24 in the cell.", "method": "Plane-wave PAW DFT in our DFT code, with a smooth cutoff centred on 570 eV, a Γ-centred 3×3 mesh, a dipole correction, and Gaussian smearing of 0.2 eV, extrapolated to zero. Slabs and gases were relaxed in r²SCAN+rVV10. RPBE and rev-vdW-DF2 are single points on the r²SCAN+rVV10 structures and lattice, and of those only rev-vdW-DF2 has dispersion. The cell keeps the untreated lattice, so a modified layer can be strained. Energies have no zero-point, thermal or spin–orbit terms, and none is a barrier. Each slab's energy had a search for lower electronic states, spin-polarised ones included. Each gas is the lowest of a few shapes, in each functional's own lowest spin, which needn't be the measured ground state.", "starting_surface": "W₆₄N₃₂, over 146.5 Å². The slab was cut from the bulk crystal, with 4 atomic layers. The lowest 2 are held at the bulk's places. The best arrangements from annealing with the learned potential PET-MAD-S were at most 0.01 eV lower in DFT. This ordered crystal is a model of the cubic phase, whose N atoms are disordered.", "search": "Basin hopping with short anneals, on the learned potentials PET-MAD-XS and PET-MAD-S (1.6), which have no spin, tried 21,648 structures, with the added atoms on the surface, in its bonds and beneath it. From the lowest, 400 more were tried on another learned potential. The surface's own atoms could move, but none was added or lost. A structure didn't count if a molecule had come off, if two like added atoms had bonded, if one lay among the held atoms, or if it stood over 6 Å above the starting top. DFT calculated 8 of them and relaxed 7, with PET-MAD-S choosing the optimiser's steps. 12 others went uncalculated, for want of time. The lowest in this cell needn't be the real surface's form, nor one that it can reach.", "known_errors": "This surface's values haven't been checked against measurements. On elemental metals, r²SCAN+rVV10 overbound 14 measured adatoms by a mean 12% of their bonds (0.41 eV), and RPBE erred by 5%. Against nine measured enthalpies of reactions among main-group gases, the bare electronic energies were off by a mean 2% (0.16 eV) in r²SCAN+rVV10, 8% in RPBE, 5% in rev-vdW-DF2 and 2% in HSE06. Against four of tungsten's fluorides, which also lack spin–orbit coupling, r²SCAN+rVV10 overbound by a mean 7% (0.9 eV). Removal energies haven't been checked against measurements, and aren't etch rates. They can jump by several eV between coverages, with how well the hole heals. Of about 1,600 whose remaining atoms another calculation also reached, a fifth were over 10% lower with the rest in its lowest known form. RPBE's removal energies can be far below the others'. In one test each on Si, TiN and HfO₂, relaxing the slabs in RPBE at its own volume raised them by 1, 5 and 19% (up to 0.65 eV), which closed under a fifth of that difference. A second search, twice as hard and from another seed, ended over 0.05 eV a cell above or below the first in 3 of 78 plain overlayers, and in 33 of 76 rebuilt layers. Those 33 differed by a median 3% of the mean reaction energy (0.04 eV), and four by over 10%. On the same structures and one k-point, VASP differed from our DFT code by a mean 0.7% in both 173 reaction energies (0.01 eV) and 100 removal energies (0.03 eV). Lower structures can still have been missed. A rebuilt layer's shift of levels depends on the structure that its search ended in, which all the methods share. In 76 such layers a second search moved it by a mean 22% (0.24 eV) in r²SCAN+rVV10, and by up to 2 eV, with a change of sign. It moved 78 plain overlayers' shifts by a mean 4%, and seven of those by 0.05 to 0.5 eV.", "doubts": ["Some of these results are doubtful; see the notes after them."], "lowest_structure_in_r²SCAN+rVV10": "Back bonds broken in the cell: 20. Added atoms that lie beneath a neighbour: 3. Atoms other than H, N, O, S and halogens that lie over 1.2 Å from the starting places that they best match: 6 W (up to 5.4 Å; 6 lifted by over 1.5 Å, and at most 4.4). New bonds among the surface's own atoms: 3 W–W and 2 W–N.", "reaction_energies_eV (negative is downhill)": [{"reaction": "1/2 Cl₂(g) → Cl(surface)", "mean_from_the_starting_surface": {"r²SCAN+rVV10": -2.07, "RPBE": -1.41, "rev-vdW-DF2": -1.83}, "methods_on_its_sign": "they agree", "mean_from_16_to_24_in_the_cell": {"r²SCAN+rVV10": -1.02, "RPBE": -0.66, "rev-vdW-DF2": -0.8}}, {"reaction": "Cl(g) → Cl(surface)", "mean_from_the_starting_surface": {"r²SCAN+rVV10": -3.38, "RPBE": -2.71, "rev-vdW-DF2": -3.25}, "methods_on_its_sign": "they agree"}, {"reaction": "HCl(g) → Cl(surface) + 1/2 H₂(g)", "mean_from_the_starting_surface": {"r²SCAN+rVV10": -1.11, "RPBE": -0.51, "rev-vdW-DF2": -0.97}, "methods_on_its_sign": "they agree"}], "taking_off_an_atom": {"about": "The energy to take one atom of the surface into the gas, alone or with ligands from within 5 Å. PET-MAD-S ranked up to 12 unlike atoms that have enough within that reach, mostly with only their own and the nearest others, and DFT relaxed what the easiest of those left behind. That had no further search, so each value is an upper bound on its reaction's energy in this cell. A lone atom was taken from a modified site. Bonds and moves are net changes, since a like atom can drop into the hole. Only these products were tried.", "from_this_surface": [{"leaves_as": "WCl₃(g)", "its_unpaired_electrons_in_r²SCAN+rVV10": 3, "energy_eV": {"r²SCAN+rVV10": 4.21, "RPBE": 2.56, "rev-vdW-DF2": 4.36}, "methods_on_the_sign": "they agree", "bonds_cut": {"W–Cl": 2, "W–N": 1}, "its_ligands": "It had 3 of its 3 ligands already.", "atoms_tried": 6, "largest_move_of_the_rest_Å": 0.48, "doubts": ["Some of these results are doubtful; see the notes after them."], "notes_on_the_results": {"doubts": ["It's magnetic in r²SCAN+rVV10 (5.5 μB over all atoms) but hardly or not at all in RPBE, so that may be r²SCAN's known excess of magnetism."]}}, {"leaves_as": "WCl₅(g)", "its_unpaired_electrons_in_r²SCAN+rVV10": 1, "energy_eV": {"RPBE": 0.86, "rev-vdW-DF2": 3.57}, "methods_on_the_sign": "they agree", "bonds_cut": {"W–Cl": 5, "W–N": 1}, "net_bonds_gained_by_the_rest": {"W–Cl": -2}, "its_ligands": "It had 5 of its 5 ligands, but by the net change it left 2 of those behind, and took 2 from other atoms.", "atoms_tried": 6, "largest_move_of_the_rest_Å": 2.48, "doubts": ["Some of these results are doubtful; see the notes after them."], "notes_on_the_results": {"doubts": ["It's magnetic in r²SCAN+rVV10 (6.0 μB over all atoms) but hardly or not at all in RPBE, so that may be r²SCAN's known excess of magnetism."]}}], "from_the_starting_surface": [{"leaves_as": "W(g)", "its_unpaired_electrons_in_r²SCAN+rVV10": 6, "energy_eV": {"r²SCAN+rVV10": 8.07, "RPBE": 7.47, "rev-vdW-DF2": 8.79}, "methods_on_the_sign": "they agree", "bonds_cut": {"W–N": 3}, "atoms_tried": 3, "largest_move_of_the_rest_Å": 0.22, "doubts": ["Some of these results are doubtful; see the notes after them."], "notes_on_the_results": {"doubts": ["It's magnetic in r²SCAN+rVV10 (3.2 μB over all atoms) but hardly or not at all in RPBE, so that may be r²SCAN's known excess of magnetism."]}}]}, "the_modified_layer": {"about": "All in r²SCAN+rVV10, as means over each group. For the surface's own atoms, two numbers are the values before and after the modification. Bonds are judged by distance. A back bond joins two of the starting surface's atoms, other than H and terminal groups, and counts as broken once it's 25% longer or another atom has gone into it. ICOHP (more negative for a stronger covalent bond, and not a bond energy) and the bond order ICOBI come from our DFT code's own, still provisional projection, and compare only between bonds of the same elements. Bader's charges are left out where their basins are in doubt. Löwdin's depend on the projection, and show only trends.", "added_atoms": [{"atoms": "11 Cl, bonded to 2 W", "height_over_those_Å": 1.46, "Bader_charge_e": -0.54, "Löwdin_charge_e": -0.18, "Cl–W": {"length_Å": 2.451, "range_Å": [2.37, 2.72], "ICOHP_eV": -3.16, "ICOBI": 0.46}}, {"atoms": "6 Cl, bonded to 1 W", "height_over_those_Å": 1.59, "Bader_charge_e": -0.49, "Löwdin_charge_e": -0.26, "Cl–W": {"length_Å": 2.304, "range_Å": [2.24, 2.37], "ICOHP_eV": -4.77, "ICOBI": 0.81}}, {"atoms": "4 Cl, bonded to 3 W", "height_over_those_Å": 1.03, "Bader_charge_e": -0.54, "Löwdin_charge_e": -0.02, "Cl–W": {"length_Å": 2.464, "range_Å": [2.41, 2.53], "ICOHP_eV": -2.76, "ICOBI": 0.39}}, {"atoms": "2 Cl, bonded to 1 W, with at least one of those over 0.6 Å above it", "height_over_those_Å": -0.67, "Bader_charge_e": -0.51, "Löwdin_charge_e": -0.28, "Cl–W": {"length_Å": 2.303, "range_Å": [2.28, 2.33], "ICOHP_eV": -4.8, "ICOBI": 0.81}}, {"atoms": "1 Cl, bonded to 3 W, with at least one of those over 0.6 Å above it", "height_over_those_Å": -0.88, "Bader_charge_e": -0.58, "Löwdin_charge_e": -0.21, "Cl–W": {"length_Å": 2.587, "range_Å": [2.52, 2.64], "ICOHP_eV": -2.17, "ICOBI": 0.32}}], "lowest_and_highest_added_atom_over_the_starting_top_Å": [-0.02, 5.44], "mean_distance_to_the_nearest_like_added_atom_Å": {"Cl": 3.08}, "the_surface's_atoms": [{"atoms": "12 W, bonded to 1 Cl of the added atoms", "rise_Å": -0.09, "Bader_charge_e": [0.8, 1.11], "change_of_Löwdin_charge_e": 0.12, "back_bonds_an_atom": {"before": 4.2, "kept": 3.8, "broken": 0.5, "new": {"W": 0.2}}, "kept_back_bonds": {"to": "N, W", "length_Å": [2.336, 2.32], "ICOHP_eV": [-3.34, -3.64], "ICOBI": [0.517, 0.536]}}, {"atoms": "3 W, bonded to 2 Cl of the added atoms", "rise_Å": 0.18, "Bader_charge_e": [0.77, 1.11], "change_of_Löwdin_charge_e": 0.11, "back_bonds_an_atom": {"before": 3.7, "kept": 3.3, "broken": 0.3}, "kept_back_bonds": {"to": "N, W", "length_Å": [2.36, 2.39], "ICOHP_eV": [-3.54, -3.49], "ICOBI": [0.608, 0.572]}}, {"atoms": "1 lifted W, bonded to 2 Cl of the added atoms", "rise_Å": 2.06, "Bader_charge_e": [1.0, 1.74], "change_of_Löwdin_charge_e": 0.43, "back_bonds_an_atom": {"before": 3.0, "kept": 1.0, "broken": 2.0, "new": {"W": 1.0, "N": 1.0}}, "kept_back_bonds": {"to": "N", "length_Å": [2.159, 1.941], "ICOHP_eV": [-4.09, -6.77], "ICOBI": [0.575, 0.981]}}, {"atoms": "1 W, bonded to 3 Cl of the added atoms", "rise_Å": 0.1, "Bader_charge_e": [0.65, 1.32], "change_of_Löwdin_charge_e": 0.26, "back_bonds_an_atom": {"before": 4.0, "kept": 3.0, "broken": 1.0}, "kept_back_bonds": {"to": "N, W", "length_Å": [2.518, 2.497], "ICOHP_eV": [-3.09, -3.72], "ICOBI": [0.626, 0.756]}}, {"atoms": "1 lifted W, bonded to 3 Cl of the added atoms", "rise_Å": 1.93, "Bader_charge_e": [1.0, 0.89], "change_of_Löwdin_charge_e": -0.04, "back_bonds_an_atom": {"before": 3.0, "kept": 0.0, "broken": 3.0, "new": {"W": 3.0}}}, {"atoms": "1 lifted W, bonded to 4 Cl of the added atoms", "rise_Å": 2.28, "Bader_charge_e": [1.0, 1.61], "change_of_Löwdin_charge_e": 0.22, "back_bonds_an_atom": {"before": 3.0, "kept": 1.0, "broken": 2.0, "new": {"N": 1.0}}, "kept_back_bonds": {"to": "N", "length_Å": [2.158, 2.154], "ICOHP_eV": [-4.11, -3.88], "ICOBI": [0.577, 0.585]}}, {"atoms": "3 lifted W, bonded to 5 Cl of the added atoms", "rise_Å": 3.59, "Bader_charge_e": [0.77, 1.97], "change_of_Löwdin_charge_e": 0.53, "size_of_the_Hirshfeld_moment_μB": [0, 0.28], "back_bonds_an_atom": {"before": 3.7, "kept": 0.7, "broken": 3.0}, "kept_back_bonds": {"to": "N", "length_Å": [2.175, 1.757], "ICOHP_eV": [-3.81, -10.86], "ICOBI": [0.511, 1.889]}}], "broken_back_bonds_in_the_cell": 20, "the_cell's_net_and_summed_absolute_moments_μB": {"before": [0.0, 3.0], "after": [-0.93, 6.4], "note": "4.7 of that last sum lies on the held atoms at the slab's back, and not in the modified layer."}}, "levels_eV": {"work_function_before_and_after": {"r²SCAN+rVV10": [3.89, 5.75], "RPBE": [3.71, 5.41], "rev-vdW-DF2": [4.19, 5.65]}, "its_change": {"r²SCAN+rVV10": 1.87, "RPBE": 1.71, "rev-vdW-DF2": 1.46}}, "other_structures": {"others_that_r²SCAN+rVV10_relaxed_to_within_0.01_to_0.2_eV_a_cell": 3}, "structure": {"about": "Relaxed in r²SCAN+rVV10, in Cartesian Å, and without its 48 deepest atoms.", "cell": [[12.103, 0.0, 0.0], [0.0, 12.103, 0.0], [0.0, 0.0, 26.0]], "added": ["Cl 2.36 10.89 13.79", "Cl 10.57 11.36 13.71", "Cl 6.89 11.22 13.63", "Cl 0.09 8.55 13.51", "Cl 8.97 8.63 12.88", "Cl 9.09 5.40 12.62", "Cl 3.51 7.34 12.13", "Cl 0.67 0.56 11.65", "Cl 8.71 1.06 11.56", "Cl 4.64 10.19 10.97", "Cl 11.05 7.15 10.76", "Cl 10.69 10.42 10.75", "Cl 7.13 7.11 10.74", "Cl 4.76 4.64 10.55", "Cl 1.58 4.41 10.45", "Cl 4.81 1.69 10.41", "Cl 10.71 3.88 10.35", "Cl 7.57 3.91 10.24", "Cl 3.02 12.00 8.52", "Cl 9.11 12.03 8.52", "Cl 6.10 9.13 8.51", "Cl 0.04 9.20 8.49", "Cl 0.10 0.15 8.43", "Cl 6.18 12.08 8.33"], "others": ["W 0.66 10.46 12.38", "W 8.58 10.97 12.17", "N 1.47 9.64 11.04", "N 7.91 10.16 10.78", "W 9.06 8.54 10.36", "W 9.11 5.75 10.27", "W 2.96 8.82 10.14", "W 3.11 6.29 10.01", "W 7.78 7.28 8.39", "W 10.46 7.36 8.31", "N 9.07 8.90 8.24", "N 0.09 6.00 8.22", "N 3.05 9.03 8.21", "W 1.67 7.32 8.19", "N 3.07 3.08 8.13", "W 4.50 4.63 8.11", "W 4.58 1.76 8.07", "N 6.08 6.02 8.06", "W 10.61 4.64 8.05", "W 4.43 7.37 8.04", "W 1.63 4.49 8.01", "N 9.12 3.10 7.96", "W 7.62 4.47 7.91", "W 10.59 1.80 7.90", "W 6.04 2.99 6.30", "W 9.07 6.06 6.28", "W 0.05 3.02 6.28", "W 2.99 6.01 6.25", "W 9.13 9.05 6.20", "N 7.52 7.63 6.20", "W 3.07 9.07 6.19", "W 3.18 0.11 6.16", "W 9.24 0.12 6.15", "N 10.59 10.62 6.15", "N 4.54 10.63 6.13", "W 11.90 8.99 6.10", "N 1.53 1.46 6.10", "W 5.85 9.03 6.09", "W 12.09 6.06 6.09", "N 7.58 1.46 6.08", "N 1.49 7.63 6.05", "W 3.00 2.97 6.05", "N 4.54 4.53 6.04", "N 10.57 4.55 6.01", "W 12.10 0.05 5.98", "W 6.07 6.06 5.96", "W 6.05 0.04 5.95", "W 9.04 2.99 5.95"]}, "notes_on_the_results": {"doubts": ["It's magnetic in r²SCAN+rVV10 (6.4 μB over all atoms) but hardly or not at all in RPBE, so that may be r²SCAN's known excess of magnetism.", "In r²SCAN+rVV10 the program warned of: unconfirmed state.", "In RPBE the program warned of: unconfirmed state.", "In rev-vdW-DF2 the program warned of: unconfirmed state.", "Of the starting surface: It's magnetic in r²SCAN+rVV10 (3.0 μB over all atoms) but hardly or not at all in RPBE, so that may be r²SCAN's known excess of magnetism."]}, "run_times": ["r²SCAN+rVV10 relaxation of the starting surface in our DFT code, with other functionals' single points (96 atoms): 5,191 s on 16 vCPUs (AMD EPYC).", "r²SCAN+rVV10 relaxations of a gas in our DFT code, with other functionals' single points, 7 runs (1 to 6 atoms): 29 to 1,959 s each on 8 vCPUs (AMD EPYC, AMD EPYC 9755).", "relaxations with the treatment undone, on the learned potential PET-MAD-S (1.6): 36 s on 32 vCPUs (AMD EPYC 9755).", "r²SCAN+rVV10 relaxations of the surfaces that products leave behind, in our DFT code, with other functionals' single points (95 atoms): 3,436 s on 32 vCPUs (AMD EPYC).", "basin hopping on the learned potentials PET-MAD-XS and PET-MAD-S (1.6), 2 runs (120 atoms): 2,675 to 3,150 s each on 16 vCPUs (AMD EPYC).", "random changes to structures, with no calculation, 2 runs: 7 to 11 s each on 4 vCPUs (Intel Xeon).", "relaxations with a learned potential, and not DFT, 2 runs (120 atoms): 12 to 13 s each on one shared H100.", "r²SCAN+rVV10 relaxations of a coverage's candidates in our DFT code, with other functionals' single points (120 atoms): 17,921 s on 60 vCPUs (AMD EPYC).", "r²SCAN+rVV10 relaxations of the surfaces that products leave behind, in our DFT code, with other functionals' single points (114 atoms): 9,089 s on 60 vCPUs (AMD EPYC).", "a look for atoms to remove, on the learned potential PET-MAD-S (1.6): 97 s on 32 vCPUs (AMD EPYC 9755)."]}